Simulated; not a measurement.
{"formula": "ZrGeO4", "space_group": "I4_1/a", "property": "relaxed structure and ground state", "method": {"name": "LDA", "program": "dft", "in_general": "The crystal is relaxed with density functional theory in a plane-wave PAW code, using LDA, the local density approximation, with spin. DFT starts from a learned potential's guess (PET-MAD or PET-OMat) where that lies near the starting structure, and from the starting structure too where the guess goes far. A few collinear magnetic orders are tried wherever a moment survives, and the relaxation keeps the starting symmetry unless such an order lowers it. All this is at 0 K, for perfectly ordered crystals, without zero-point energy, spin–orbit coupling, a Hubbard U or long-range dispersion forces.", "caveats": ["Its PAW files were made for PBE, and in tests two programs' LDA formation energies typically differed by 0.01 eV per atom, and by 0.02 in oxides."]}, "values": {"volume_Å3_per_atom": 10.14, "density_g_per_cm3": 6.22, "formation_energy_eV_per_atom": -2.937, "band_gap_eV": 4.03, "least_direct_gap_eV": 4.12, "magnetic_order": "none"}, "structure": {"origin_choice": 2, "cell": {"a": 4.83, "c": 10.427}, "sites": [["Zr", "4a", 0, 0.25, 0.125], ["Ge", "4b", 0, 0.25, 0.625], ["O", "16f", 0.1737, 0.0166, 0.2917]], "relaxed_in": "LDA", "starting_structure": "a measured one from the Crystallography Open Database", "before_relaxation": {"space_group": "I4_1/a", "origin_choice": 2, "cell": {"a": 4.866, "c": 10.55}, "sites": [["Zr", "4a", 0, 0.25, 0.125], ["Ge", "4b", 0, 0.25, 0.625], ["O", "16f", 0.1726, 0.0164, 0.2928]]}}, "measured": ["Measured at an unlisted temperature: a = 4.866 Å and c = 10.550 Å (Ennaciri et al., Materials Research Bulletin 19, 793, 1984; COD 1542115). The relaxed volume is 2.6% smaller. In the measured cell, the relaxed fractional coordinates put every atom within 0.02 Å of its measured place."], "notes_on_the_results": {"notes": ["Relaxed ZrGeO₄: space group I4_1/a, 12 atoms in the primitive cell, 10.14 Å³ per atom, 6.22 g/cm³", "Neighbours: Zr has 8 O (4 at 2.12 and 4 at 2.24 Å) [ZrO₈ triangular dodecahedron]. Ge has 4 O at 1.77 Å [GeO₄ tetrahedron, angles 104 to 121°]. O has 1 Ge at 1.77 Å and 2 Zr at 2.12 and 2.24 Å. The shortest Zr–Ge distance is 3.42 Å, Zr–Zr 3.55 Å and Ge–Ge 3.55 Å.", "Formation energy: −2.937 eV per atom, from ω-Zr (space group P6/mmm; LDA puts this form 15 meV per atom lower than hcp Zr), Ge (space group Fd-3m) and O₂ molecules.", "Magnetism: no moments survive from a start with parallel spins.", "Band gap (LDA): 4.03 eV, indirect, from Γ to a point near k = (0.57, 0.15, 0.03). The least direct gap is 4.12 eV, at a point near k = (0.59, 0.11, 0.06). Here k is in the reciprocal axes of the conventional cell."]}, "run_times": {"this_calculation": ["LDA single point, 2 runs (12 atoms): 8 s (75 k-points, spin-polarised) and 26 s (432 k-points) on 4 vCPUs (Intel Xeon).", "LDA relaxation (12 atoms, 75 k-points, 6 steps): 15 s on 4 vCPUs (Intel Xeon).", "LDA single point with band energies, 3 runs (12 atoms, 75 k-points): from 6 s (bands at 19 k-points) to 19 s (bands at 81 k-points) on 4 vCPUs (Intel Xeon), summing to 34 s.", "Together these used 5.5 vCPU-minutes."]}}